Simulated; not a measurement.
{"formula": "Ca2ZrMoO6", "space_group": "P-1", "property": "relaxed structure and formation energy", "method": {"name": "r²SCAN+U (U = 2.7 eV on Mo)", "program": "our DFT code", "known_error": "On oxides and halides with a U in our tests, it missed measured formation enthalpies by 0.03 eV per atom and volumes by 1% on average. Its competing phases and elements may have used any of our builds. Put on one zero, their energies agreed within 0.13 meV per atom in nine of ten, but about one magnetic run in fifty ended in another state."}, "notes": ["The hull is built from a list of measured and predicted phases of these elements, in the same method. Most of those were relaxed by a learned potential and then loosely by DFT, which in a few left the potential's cell as it was.", "The energies of the metals with a U, and of O₂, F₂ and Cl₂, each have a shift that is fitted to measured formation enthalpies.", "A label such as O1 counts that element's sites, in the structure's order.", "Our list of phases has no other structure of this formula, so none was compared.", "In r²SCAN+U, our DFT code puts Mo₂O₃, of which our lists have no measured sample, 0.2 eV per Mo below a mixture of Mo and MoO₂, with the metal at its fitted energy. VASP, whose U acts on other orbitals, puts it 0.1 eV above. So the energy of a reaction in which trivalent Mo changes its valence is unsure by a few tenths of an eV per Mo, which can bear on the energy above the hull. The U also works against Mo–Mo bonds, and removes the pairs of MoO₂'s measured structure.", "Its gap is called direct or indirect in the zone of the magnetic cell, which is twice as large as the crystal's primitive cell and folds its bands.", "The gap in r²SCAN+U may be too narrow, but a U on Mo or W can also open a gap in a crystal that is really a metal.", "r²SCAN+U can choose the wrong magnetic order, or give one to a crystal that really has none."], "caution": "Some of these results are doubtful; see the notes after them.", "values": {"formation_energy_eV_per_atom": -3.129, "energy_above_hull_meV_per_atom": 31, "band_gap_eV": 1.15, "gap_is_direct": false, "least_direct_gap_eV": 1.19, "density_g_per_cm3": 4.78, "volume_Å3_per_atom": 12.62, "magnetic_order": "antiferromagnetic", "kind_of_order_is_decided_in_this_method": true, "net_moment_μB_per_formula_unit": 0.0, "dimensions_of_bonding": 3, "is_polar": false, "nearest_neighbours_Å": {"Mo–O": 2.0, "Zr–O": 2.07, "Ca–O": 2.34}, "neighbours": {"Ca": "7 O (5 at 2.34 to 2.44 and 2 at 2.87 to 3.01 Å) [4 more O at 3.19 to 3.26 Å]", "Zr": "6 O (2 at 2.07, 2 at 2.08 and 2 at 2.11 Å) [ZrO₆ octahedron]", "Mo": "6 O (2 at 2.00, 2 at 2.02 and 2 at 2.09 Å) [MoO₆ octahedron]", "O1": "1 Mo at 2.00 Å, 1 Zr at 2.08 Å (Mo–O–Zr 151°) and 2 Ca at 2.44 Å", "O2": "1 Mo at 2.02 Å, 1 Zr at 2.11 Å and 3 Ca (1 at 2.34, 1 at 2.87 and 1 at 3.01 Å)", "O3": "1 Zr at 2.07 Å, 1 Mo at 2.09 Å (Zr–O–Mo 155°) and 2 Ca at 2.40 Å"}, "shortest_distances_of_other_pairs_Å": {"Ca–Mo": 3.33, "Ca–Zr": 3.33, "Ca–Ca": 3.73, "Zr–Mo": 3.94}, "lowest_mixture_of_other_formulas": [{"formula": "CaMoO3", "space_group": "P2_1/c", "share_of_atoms": 0.5, "formation_energy_eV_per_atom": -2.637, "structure_is_from": "the Materials Project"}, {"formula": "CaZrO3", "space_group": "Pnma", "share_of_atoms": 0.5, "formation_energy_eV_per_atom": -3.683, "structure_is_from": "the Materials Project"}], "energy_above_that_mixture_meV_per_atom": 31}, "structure": {"cell": {"a": 5.569, "b": 5.593, "c": 5.641, "alpha": 60.28, "beta": 60.63, "gamma": 89.71}, "sites": [["Ca", "2i", 0.2547, 0.7566, 0.5182], ["Zr", "1a", 0, 0, 0], ["Mo", "1e", 0.5, 0.5, 0], ["O", "2i", 0.1898, 0.3202, -0.0002], ["O", "2i", 0.2662, 0.7543, 0.0998], ["O", "2i", 0.3068, 0.191, 0.5028]], "relaxed_in": "r²SCAN+U (U = 2.7 eV on Mo)", "before_relaxation": {"source": "a calculated one from the Alexandria database", "space_group": "P-1", "cell": {"a": 5.647, "b": 5.673, "c": 5.692, "alpha": 60.37, "beta": 60.66, "gamma": 89.67}, "sites": [["Ca", "2i", 0.2547, 0.7557, 0.5211], ["Zr", "1a", 0, 0, 0], ["Mo", "1e", 0.5, 0.5, 0], ["O", "2i", 0.1883, 0.3199, 0.0002], ["O", "2i", 0.2633, 0.7524, 0.1055], ["O", "2i", 0.3087, 0.1877, 0.503]]}}, "notes_on_the_results": {"notes": ["DFT reaches this structure both by itself and after a learned potential has taken the relaxation's first steps. No distortion of lower symmetry was looked for, except any that an order of spins or orbitals brings, so the crystal may be unstable against one.", "Through its 7 O, Ca shares edges with 4 Ca, 3 Zr and 3 Mo, and corners with 2 Ca, 1 Zr and 1 Mo. Through its 6 O, Zr shares edges with 6 Ca, and corners with 2 Ca and 6 Mo. Through its 6 O, Mo shares edges with 6 Ca, and corners with 2 Ca and 6 Zr.", "The formation energy is relative to fcc Ca, ω-Zr (not its usual form), Mo's fitted energy and O₂'s fitted energy.", "Occupations of the d shells' natural orbitals, out of 1 for each spin, with U = 2.7 eV on Mo: Mo, majority 0.98, 0.97, 0.37, 0.33, 0.27 and minority 0.33, 0.31, 0.21, 0.17 × 2.", "The electrons with a U may settle in several states, and this is the lowest that a search found in this cell."]}, "run_times": {"relaxation_and_ground_state": ["The learned potential PET-MAD, first guess at the structure, which DFT may not use (10 atoms): 14 s on 4 vCPUs (AMD EPYC).", "Our DFT code, r²SCAN+U single point, 7 runs: from 14 s (20 atoms, 24 k-points, spin-polarised, light settings) to 18 s (10 atoms, 150 k-points, light settings) on 4 vCPUs (AMD EPYC), summing to 1.9 min.", "Our DFT code, r²SCAN+U single point, 17 runs (spin-polarised): from 10 s (10 atoms, 150 k-points, light settings) to 32 s (20 atoms, 196 k-points) on 16 vCPUs (AMD EPYC), summing to 4.5 min.", "Our DFT code, r²SCAN+U search for the lowest filling of the orbitals, 3 runs (spin-polarised, light settings): from 15 s (20 atoms, 12 k-points) to 1.8 min (10 atoms, 3×3×3 k-mesh) on 4 vCPUs (AMD EPYC), summing to 3.8 min.", "Our DFT code, r²SCAN+U relaxation, 4 runs (10 atoms, spin-polarised): from 20 s (7×7×7 k-mesh, 2 steps) to 34 s (150 k-points, 9 steps) on 16 vCPUs (AMD EPYC), summing to 1.7 min.", "Our DFT code, r²SCAN+U single point with band energies, 2 runs (20 atoms, 196 k-points, spin-polarised): 33 s (bands at 66 k-points) and 48 s (bands at 143 k-points) on 16 vCPUs (AMD EPYC).", "Together these used 2.4 vCPU-hours."]}}